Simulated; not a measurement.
{"formula": "Rb3TaCl2F6", "space_group": "C2/m", "property": "refractive index and optical absorption", "method": {"name": "r²SCAN by independent particles, moved to HSE06's gap, without excitons, local fields, phonons or spin–orbit coupling", "program": "dft", "known_error": "In our tests on 54 crystals with direct gaps over 1.2 eV, it missed the refractive index measured below the gap by 3% on average, while Abbe numbers were about a quarter too high, and absorption near the edge was often only half the measured."}, "notes": ["The onsets share the error of HSE06's gap. We have no test on such crystals, and in our tests on other compounds of early transition metals HSE06 was usually wider than the measured gap, mostly an edge of absorption, by 0.4 to 1.0 eV.", "The remaining notes are on the crystal's structure and ground state.", "The gap of a halide in r²SCAN is typically 25 to 35% too narrow, by our tests.", "With spin–orbit coupling a gap in r²SCAN is usually too narrow, so it needn't be nearer the real one than the gap without."], "caution": "Some of these results are doubtful; see the notes after them.", "structure": {"cell": {"a": 16.076, "b": 7.941, "c": 4.848, "beta": 83.73}, "sites": [["Rb", "2a", 0, 0, 0], ["Rb", "4f", 0.25, 0.25, 0.5], ["Ta", "2d", 0, 0.5, 0.5], ["Cl", "4i", 0.1951, 0, 1.0154], ["F", "4i", 0.3918, 0, 0.3692], ["F", "8j", 0.038, 0.3267, 0.245]], "relaxed_in": "r²SCAN", "starting_structure": "a calculated one from the Alexandria database"}, "values": {"refractive_index_at_long_wavelengths": 1.47, "electronic_permittivity": 2.15, "refractive_index_at_589_nm": 1.48, "birefringence_at_long_wavelengths": 0.008, "birefringence_at_589_nm": 0.009, "abbe_number": 57, "onset_of_direct_absorption_at_1_per_μm_eV": 5.18, "onset_above_band_gap_eV": 0.21, "onset_of_direct_absorption_at_10_per_μm_eV": 8.07, "direct_absorption_at_589_nm_per_μm": 0, "efficiency_of_an_ideal_solar_cell_0.5_μm_thick_by_direct_absorption_percent": 0.0}, "ground_state": {"method": "r²SCAN", "program": "dft", "energy_above_hull_meV_per_atom": 57, "magnetic_order": "none"}, "notes_on_the_results": {"notes": ["Every transition is moved up by 1.00 eV, which makes the least direct gap 4.96 eV, as in HSE06. That is also its band gap.", "The transition across r²SCAN's least direct gap, at Γ, is forbidden or nearly so: its Kane energy 2|p|²/m is under 0.01 eV. The first transition at that point whose mean Kane energy is 1 eV or more lies 1.28 eV higher.", "Some polarisation reaches 1 per μm at 5.14 eV, but from 5.59 to 6.10 eV none does, and only at 6.27 eV do they all. The first polarisation lies at 44° from a and the last at 6° from c, 58° apart. In between, the strongest absorption falls back to 0.00 per μm, at 5.98 eV.", "Up to 12 eV, the mean ε₂, smoothed by 0.1 eV, has peaks of 4.6 at 8.9 eV, 2.3 at 9.4 eV and 1.3 at 11.0 eV.", "Spin–orbit coupling, which is left out, narrows the least direct gap by 0.11 eV, and may move the onsets by as much.", "A weaker band lies below the main absorption, and the onset at 1 per μm may be either's."]}, "run_times": {"this_property": ["HSE06 single point with band energies (12 atoms, 30 k-points, bands at 4 k-points): 8 s on 16 vCPUs (AMD EPYC).", "r²SCAN single point with independent-particle optics (12 atoms, 60 k-points, 109 bands, k·p interpolation between the k-points): 44 s on 4 vCPUs (AMD EPYC).", "r²SCAN single point with independent-particle optics (12 atoms, 60 k-points, 1 k-point for the optics, 34 empty bands): 17 s on 4 vCPUs (AMD EPYC).", "Together these used 6.2 vCPU-minutes."]}}